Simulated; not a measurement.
{"formula": "RbUO3Cl", "space_group": "P2_1/m", "property": "refractive index and optical absorption", "method": {"name": "r²SCAN by independent particles, moved to HSE06's gap, without excitons, local fields, phonons or spin–orbit coupling", "program": "dft", "known_error": "In our tests on 54 crystals with direct gaps over 1.2 eV, it missed the refractive index measured below the gap by 3% on average, while Abbe numbers were about a quarter too high, and absorption near the edge was often only half the measured."}, "notes": ["The onsets share the error of HSE06's gap.", "Coordinates of k are in the reciprocal axes of the conventional cell.", "The remaining notes are on the crystal's structure and ground state.", "Where empty 5f levels set the gap, that in r²SCAN can be far narrower than a hybrid functional's, and we haven't tested it against measurement.", "With spin–orbit coupling a gap in r²SCAN is usually too narrow, so it needn't be nearer the real one than the gap without."], "caution": "Some of these results are doubtful; see the notes after them.", "structure": {"cell": {"a": 7.4, "b": 4.121, "c": 8.642, "beta": 104.7}, "sites": [["Rb", "2e", 0.1429, 0.25, 0.249], ["U", "2e", 0.3813, 0.25, 0.8252], ["O", "2e", 0.1594, 0.25, 0.8821], ["O", "2e", 0.5517, 0.25, 0.0845], ["O", "2e", 0.5918, 0.25, 0.7542], ["Cl", "2e", 0.78, 0.25, 0.4196]], "relaxed_in": "r²SCAN", "starting_structure": "a measured one from the Crystallography Open Database"}, "values": {"refractive_index_at_long_wavelengths": 1.81, "electronic_permittivity": 3.29, "refractive_index_at_589_nm": 1.86, "refractive_index_at_589_nm_by_polarisation": {"nearly perpendicular to the ab plane": 1.81, "at 6° from a": 1.85, "along b": 1.92}, "birefringence_at_long_wavelengths": 0.09, "birefringence_at_589_nm": 0.108, "abbe_number": 23, "onset_of_direct_absorption_at_1_per_μm_eV": 3.9, "onset_above_band_gap_eV": 0.09, "onset_of_direct_absorption_at_10_per_μm_eV": 4.26, "direct_absorption_at_589_nm_per_μm": 0, "efficiency_of_an_ideal_solar_cell_0.5_μm_thick_by_direct_absorption_percent": 0.1}, "ground_state": {"method": "r²SCAN", "program": "dft", "energy_above_hull_meV_per_atom": 0, "magnetic_order": "none"}, "notes_on_the_results": {"notes": ["Every transition is moved up by 1.72 eV, which makes the least direct gap 3.82 eV, as in HSE06. That is also its band gap, to within 0.02 eV.", "The transition across r²SCAN's least direct gap, at the zone-boundary point k = (0, 0, 0.5), is forbidden or nearly so: its Kane energy 2|p|²/m is under 0.01 eV. No transition at that point up to 3.0 eV higher has a mean Kane energy of 1 eV.", "Some polarisation reaches 1 per μm at 3.88 eV, and at 5.48 eV all of them do, a spread of 1.60 eV. The first polarisation lies along b and the last at 19° from a, 90° apart.", "Up to 11 eV, the mean ε₂, smoothed, has 6 peaks, of which the lowest in energy and the most prominent are 2.8 at 4.5 eV, 1.4 at 7.6 eV, 3.0 at 8.8 eV and 2.2 at 9.7 eV.", "With an empty 5f shell, the real absorption can begin far under HSE06's gap. UO₃'s begins about 1 eV under it (Wei et al., Chem. Sci. 16, 6744, 2025), and uranyl salts absorb from 2.5 eV (Skrodzki et al., Sci. Rep. 8, 11629, 2018), though our HSE06 gives UO₂F₂ a gap of 5.0 eV. If p, d or f levels of uranium form a band edge, spin–orbit coupling mixes them, which can brighten a weak or forbidden transition, though not one that parity forbids, and can shrink the spread between polarisations. r²SCAN misplaces the f levels of uranium, so the transitions from or to them are unreliable.", "Spin–orbit coupling, which is left out, narrows the least direct gap by 0.59 eV, and may move the onsets by as much.", "A uranyl group also absorbs light from about 2.5 eV (Skrodzki et al., 2018, Sci. Rep. 8, 11629), by an excitation within the group, which a band gap leaves out."]}, "run_times": {"this_property": ["HSE06 single point with band energies (12 atoms, 48 k-points, bands at 4 k-points): 87 s on 16 vCPUs (AMD EPYC).", "r²SCAN single point with independent-particle optics, 2 runs (12 atoms, 72 k-points): 22 s (1 k-point for the optics, 45 empty bands) and 5.3 min (73 empty bands) on 4 vCPUs (AMD EPYC).", "Together these used 46 vCPU-minutes."]}}